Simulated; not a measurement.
{"formula": "RbAgCdS2", "space_group": "Cmme", "property": "band gap", "method": {"name": "HSE06, without phonons or spin–orbit coupling, but for the values that name the coupling", "program": "dft", "known_error": "In our tests on 80 compounds of Cu or Ag, HSE06 missed the measured gap by 0.35 eV on average, and was usually too narrow."}, "notes": ["Coordinates of k are in the reciprocal axes of the conventional cell."], "caution": "The crystal's structure or ground state is in some doubt; see the notes after the results.", "structure": {"cell": {"a": 6.255, "b": 13.939, "c": 5.977}, "sites": [["Rb", "4g", 0, 0.25, 0.2359], ["Ag", "4c", 0, 0, 0], ["Cd", "4b", 0.25, 0, 0.5], ["S", "8m", 0, 0.1166, 0.7136]], "relaxed_in": "r²SCAN+rVV10", "starting_structure": "a calculated one from the Alexandria database"}, "values": {"band_gap_eV": 2.74, "gap_type": "indirect", "valence_top_at": "zone-boundary point k = (0, 0, 0.5)", "conduction_bottom_at": "Γ", "least_direct_gap_eV": 2.96, "least_direct_gap_at": "Γ", "band_gap_with_spin_orbit_eV": 2.74}, "ground_state": {"method": "r²SCAN+rVV10", "program": "dft", "energy_above_hull_meV_per_atom": 9, "band_gap_eV": 2.16, "magnetic_order": "none"}, "notes_on_the_results": {"notes": ["Spin–orbit coupling doesn't change the gap in r²SCAN on this structure, and so is taken not to change HSE06's.", "The remaining notes are on the crystal's structure and ground state.", "The crystal's relaxation moved far from the starting structure.", "The crystal's relaxation began in space group P2/c with 10 atoms in the primitive cell, and ended within 0.03 Å of the higher symmetry of space group Cmme."]}, "run_times": {"this_property": ["HSE06 single point with band energies (10 atoms, 36 k-points, bands at 2 k-points): 14 s on 16 vCPUs (Intel Xeon).", "r²SCAN single point, 2 runs (10 atoms): 11 s (36 k-points) and 43 s (160 k-points) on 4 vCPUs (Intel Xeon).", "r²SCAN single point with band energies (10 atoms, 36 k-points, bands at 106 k-points): 12 s on 16 vCPUs (Intel Xeon).", "r²SCAN single point with band energies (10 atoms, 36 k-points, bands at 11 k-points): 18 s on 4 vCPUs (Intel Xeon).", "r²SCAN+SOC single point with band energies (10 atoms, 36 k-points, with a search for the band edges over many further k-points): 17 s on 16 vCPUs (Intel Xeon).", "Together these used 16 vCPU-minutes.", "Of these, the runs added for a study of the band edges with spin–orbit coupling (methods run: r²SCAN, r²SCAN+SOC) used 13 vCPU-minutes.", "A calculation may also rest on runs that weren't added for it."]}}